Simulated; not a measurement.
{"material": "amorphous SiO₂/largely crystalline HfO₂ with an oxide layer of 50% Yb and 50% Zr, at 3.6×10¹⁴ cations/cm²", "family": "thinner and thicker dipole layers between amorphous silica and largely crystalline hafnia", "design": {"dopant": "Zr", "codopant": "Yb", "share": 50, "cations": 4}, "added_cations_1e14_per_cm2": {"Yb": 1.81, "Zr": 1.81}, "method": "Learned potentials made this structure. NEP89 quenched the two films, and PET-MAD relaxed them, and then, with every mass set to 25 u, melted the middle of the stack at 5000 K, held it at 3200 K for 4.5 ps, cooled it to 1400 K in 9 ps and then to 100 K, and relaxed it. r²SCAN in VASP at 420 eV (PAW, Γ point, dipole correction) then relaxed it for up to 12 steps, towards 0.12 eV/Å. Atoms tagged 0 stayed where the potentials put them, and those tagged 2 moved as one body. A threshold shift is the vacuum step of a blank, which is the same stack with a layer of HfO₂, less this stack's. The learned potential is poor for open 4f shells, so it melted Lu in place of Yb, and only the DFT relaxation tells the two apart. There Yb is trivalent, with its 4f electrons held in the core, so their levels are left out of the gap. Our DFT code has no PAW file of Eu, Gd or Yb with 4f in the core, so VASP calculated these cells. The undoped ones are our DFT code's. The blank's layer has as many cations as this one. What HSE06 adds to the blank is taken from a blank with eight. No cell was tested for whether bonds still join the silica to the hafnia.", "check_against_measurements": "At this dose the method failed its check. With La, Al and Y, mean shifts from the blank were 0.165 V off, where predicting no shift gives 0.166, though the three came out in the measured order. From the stack with no layer, which wasn't the check's zero, they were 0.05 V off. The measured values were interpolated or scaled from other doses, and the other elements and quantities are unchecked at this one. No measured shift was compared for Yb. No measured shift was compared for Zr.", "limits": "There is no silicon channel, gate metal or fixed charge, and the layer was put at the interface by hand. The potentials have no explicit long-range electrostatics. PET-MAD's energies favour large dipoles more than r²SCAN's do, so it probably exaggerates differences between layers. The slab's free faces can set its gap. The melt's height is fixed by an assumed volume for each oxide, which the added thickness mostly repeats.", "note": "This is one small glass. Its step scatters from glass to glass by 0.6 to 1.2 V, depending on the layer, so only the mean of many is a prediction. A state's shares are of its weight inside VASP's PAW spheres, and another division would give other shares.", "zero_of_the_shifts": "The blank only adds HfO₂ to HfO₂, which should shift nothing, yet its vacuum step lies 0.21 ± 0.05 V from that of the stack with no layer, for an unknown cause. So the zero of these shifts is unsure by about that much, and those from the blank were mostly more negative than the measured ones. This layer's mean shift is negative from the blank and positive from the stack with no layer, so the calculation doesn't show which way it moves a threshold.", "threshold_shift_of_all_cells_V": {"mean": -0.121, "standard_error": 0.069, "cells": 128, "mean_from_the_stack_with_no_layer": 0.092}, "r2SCAN": {"vacuum_step_hafnia_less_silica_eV": -0.719, "slab_gap_eV": 4.279, "highest_filled_state_shares": {"Si": 0.0, "O": 0.94, "Hf": 0.06, "Yb": 0.0, "Zr": 0.0}, "lowest_empty_state_shares": {"Si": 0.0, "O": 0.09, "Hf": 0.24, "Yb": 0.02, "Zr": 0.65}, "threshold_shift_V": -0.725, "largest_force_left_eV_per_angstrom": 0.159, "dopants": {"Yb": {"effective_coordination_number": 5.45, "oxygen_bond_angstrom": 2.239, "share_of_its_oxygens_on_Si": 0.15, "share_of_its_oxygens_on_Hf": 0.85}, "Zr": {"effective_coordination_number": 6.68, "oxygen_bond_angstrom": 2.167, "share_of_its_oxygens_on_Si": 0.0, "share_of_its_oxygens_on_Hf": 1.0}}, "Si_O_Si_bridges": 41, "oxygens_on_one_Si": 14, "O_O_bonds": 0}, "structure_from_the_learned_potentials": {"cell_angstrom": [10.5, 10.5, 28.0], "elements": "Si O O O O O O Si O Si O O Si O Si Si O O O O O O O Si O Si Si Si O Si O O Si O Si O O O Si Si O O O O O O Si Si O O O O O O Si Si O O O O O Si Si O O O O Si O Si O Si Hf O O Hf O O Hf Hf Hf O O Hf O O Hf O O O O O O Hf Hf O O Hf O O O O O O O O Hf O O Hf O O Hf Hf O O Hf O O O O O O Hf O Hf O O O Hf O O O Hf Hf Hf Hf O O O O O Hf Hf O O O Yb O Yb Zr O O O Zr", "tags": "11101010101011101001100101010110001111101001011000011100110100110100000121111222111222112121221211121112111222122122121122212111121221212121222211111111111", "positions_angstrom": [[9.222, 2.502, 12.711], [2.503, 1.035, 12.05], [7.856, 2.142, 16.879], [4.388, 4.452, 6.244], [2.439, 8.582, 12.111], [7.135, 4.186, 6.177], [3.977, 3.047, 12.789], [8.097, 5.47, 6.552], [7.589, 2.091, 12.354], [2.338, 1.19, 5.988], [6.352, 1.376, 9.98], [5.652, 2.505, 7.621], [4.923, 7.819, 9.728], [7.344, 5.372, 10.639], [0.388, 4.803, 12.042], [0.326, 8.301, 8.613], [3.627, 6.878, 10.164], [5.387, 7.601, 8.221], [7.51, 8.94, 7.155], [8.438, 7.562, 11.765], [4.64, 8.387, 13.512], [2.685, 3.723, 7.956], [7.8, 0.941, 7.745], [9.953, 3.133, 10.009], [9.202, 10.196, 5.599], [6.989, 0.864, 11.391], [0.176, 9.542, 5.931], [1.306, 3.695, 17.588], [9.549, 5.746, 5.851], [2.788, 2.597, 11.748], [0.739, 6.31, 12.467], [5.148, 8.707, 5.96], [6.307, 1.23, 8.393], [0.181, 9.492, 7.545], [2.752, 8.21, 10.572], [3.792, 0.203, 14.316], [9.577, 8.475, 9.64], [4.088, 9.198, 10.248], [7.498, 4.641, 9.218], [5.132, 10.328, 6.216], [9.3, 1.746, 14.117], [1.743, 5.409, 6.016], [5.978, 4.854, 8.458], [10.332, 4.651, 10.501], [0.517, 6.892, 7.823], [3.106, 2.433, 10.094], [5.357, 6.977, 13.907], [0.481, 6.482, 6.249], [0.49, 7.967, 5.463], [2.345, 2.781, 5.53], [3.814, 0.568, 5.67], [6.176, 7.731, 10.688], [1.614, 8.537, 9.536], [9.909, 2.096, 11.29], [2.765, 4.144, 6.386], [6.256, 7.944, 6.891], [8.359, 3.253, 9.502], [3.18, 7.964, 16.314], [8.501, 5.274, 8.127], [5.775, 0.321, 12.282], [6.557, 0.323, 5.553], [7.849, 10.387, 6.484], [7.126, 6.71, 11.495], [10.203, 9.243, 12.219], [1.267, 0.123, 5.358], [0.64, 2.566, 9.089], [5.297, 0.058, 7.842], [2.272, 2.344, 8.701], [1.971, 1.234, 7.572], [5.749, 4.013, 7.067], [7.004, 6.656, 6.272], [9.078, 8.92, 11.132], [10.006, 2.045, 22.206], [2.795, 7.215, 18.897], [7.845, 5.51, 16.98], [8.985, 5.561, 18.611], [0.419, 7.179, 15.089], [3.608, 3.794, 22.633], [2.165, 7.293, 21.111], [4.756, 5.542, 22.199], [6.827, 7.342, 17.172], [1.791, 5.204, 17.118], [4.792, 3.752, 18.952], [10.004, 5.544, 22.215], [6.006, 5.543, 20.614], [6.048, 0.292, 22.58], [1.339, 0.32, 16.422], [7.732, 3.787, 18.968], [8.856, 7.296, 22.642], [2.304, 3.597, 18.91], [8.859, 0.301, 22.641], [2.335, 0.429, 19.046], [8.857, 3.793, 22.636], [4.755, 9.04, 22.205], [0.825, 8.21, 13.432], [0.755, 9.038, 20.63], [1.094, 9.789, 14.781], [9.009, 2.062, 18.462], [10.247, 7.009, 18.08], [0.799, 3.796, 22.579], [7.79, 7.169, 19.038], [6.045, 7.486, 15.289], [9.668, 4.075, 12.923], [3.283, 9.041, 20.817], [7.945, 9.044, 17.216], [1.648, 2.425, 16.669], [3.654, 5.331, 18.334], [8.535, 2.046, 20.817], [0.799, 0.294, 22.579], [7.421, 7.295, 21.108], [5.302, 8.8, 17.518], [3.608, 7.292, 22.632], [10.006, 9.044, 22.216], [4.386, 3.931, 14.555], [8.534, 9.047, 20.83], [3.28, 5.543, 20.816], [1.344, 7.216, 16.754], [0.762, 2.043, 20.624], [4.277, 5.807, 14.128], [7.921, 0.4, 19.05], [0.754, 5.547, 20.628], [3.286, 2.042, 20.823], [6.049, 3.799, 22.58], [3.867, 1.88, 18.623], [3.608, 0.291, 22.636], [3.357, 9.204, 18.405], [5.432, 1.935, 17.345], [3.351, 0.059, 16.807], [4.08, 4.142, 16.532], [7.422, 0.296, 21.113], [10.248, 3.791, 18.082], [8.533, 5.546, 20.826], [6.048, 7.289, 22.575], [4.548, 9.291, 15.459], [7.419, 3.796, 21.108], [3.9, 10.21, 12.483], [4.754, 2.043, 22.212], [1.184, 9.105, 17.594], [6.008, 2.049, 20.629], [4.819, 0.172, 19.031], [0.798, 7.295, 22.589], [6.009, 9.039, 20.622], [2.17, 3.792, 21.107], [2.171, 0.292, 21.109], [10.188, 0.668, 17.667], [6.437, 6.35, 12.893], [5.417, 5.959, 17.742], [9.608, 9.128, 18.581], [1.661, 3.738, 12.064], [7.31, 1.673, 14.806], [6.428, 0.087, 17.66], [8.052, 10.182, 11.047], [6.218, 3.517, 15.085], [6.245, 10.49, 15.602], [6.207, 3.87, 17.336]]}, "structure_after_r2SCAN": {"cell_angstrom": [10.5, 10.5, 28.0], "elements": "Si O O O O O O Si O Si O O Si O Si Si O O O O O O O Si O Si Si Si O Si O O Si O Si O O O Si Si O O O O O O Si Si O O O O O O Si Si O O O O O Si Si O O O O Si O Si O Si Hf O O Hf O O Hf Hf Hf O O Hf O O Hf O O O O O O Hf Hf O O Hf O O O O O O O O Hf O O Hf O O Hf Hf O O Hf O O O O O O Hf O Hf O O O Hf O O O Hf Hf Hf Hf O O O O O Hf Hf O O O Yb O Yb Zr O O O Zr", "tags": "11101010101011101001100101010110001111101001011000011100110100110100000121111222111222112121221211121112111222122122121122212111121221212121222211111111111", "positions_angstrom": [[9.215, 2.127, 12.647], [2.577, 0.665, 11.969], [8.058, 1.373, 16.796], [4.388, 4.452, 6.244], [2.412, 8.231, 12.102], [7.135, 4.186, 6.177], [4.014, 2.642, 12.751], [8.097, 5.47, 6.552], [7.554, 1.819, 12.356], [2.338, 1.19, 5.988], [6.366, 1.241, 9.99], [5.652, 2.505, 7.621], [4.879, 7.575, 9.717], [7.431, 5.08, 10.646], [0.399, 4.43, 12.086], [0.326, 8.301, 8.613], [3.51, 6.679, 9.991], [5.387, 7.601, 8.221], [7.51, 8.94, 7.155], [8.372, 7.332, 11.732], [4.646, 7.84, 13.484], [2.685, 3.723, 7.956], [7.8, 0.941, 7.745], [9.892, 2.954, 9.948], [9.202, 10.196, 5.599], [6.952, 0.62, 11.379], [0.176, 9.542, 5.931], [1.452, 2.985, 17.517], [9.549, 5.746, 5.851], [2.813, 2.248, 11.716], [0.77, 5.929, 12.499], [5.148, 8.707, 5.96], [6.307, 1.23, 8.393], [0.181, 9.492, 7.545], [2.706, 8.01, 10.534], [3.916, -0.28, 14.339], [9.589, 8.358, 9.658], [4.105, 8.947, 10.324], [7.521, 4.529, 9.162], [5.132, 10.328, 6.216], [9.366, 1.196, 13.934], [1.743, 5.409, 6.016], [5.978, 4.854, 8.458], [10.258, 4.415, 10.577], [0.517, 6.892, 7.823], [3.125, 2.252, 10.066], [5.391, 6.438, 13.889], [0.481, 6.482, 6.249], [0.49, 7.967, 5.463], [2.345, 2.781, 5.53], [3.814, 0.568, 5.67], [6.073, 7.313, 10.706], [1.625, 8.546, 9.522], [9.797, 1.831, 11.145], [2.765, 4.144, 6.386], [6.256, 7.944, 6.891], [8.356, 3.111, 9.312], [3.329, 7.334, 16.265], [8.501, 5.274, 8.127], [5.751, -0.005, 12.236], [6.557, 0.323, 5.553], [7.849, 10.387, 6.484], [7.121, 6.391, 11.494], [10.193, 8.89, 12.294], [1.267, 0.123, 5.358], [0.649, 2.526, 9.059], [5.297, 0.058, 7.842], [2.272, 2.344, 8.701], [1.971, 1.234, 7.572], [5.749, 4.013, 7.067], [7.004, 6.656, 6.272], [9.07, 8.691, 11.172], [10.191, 1.268, 22.103], [2.968, 6.458, 18.811], [7.975, 4.785, 16.886], [9.125, 4.818, 18.502], [0.561, 6.67, 15.079], [3.793, 3.017, 22.53], [2.35, 6.516, 21.008], [4.941, 4.766, 22.096], [6.948, 6.613, 17.083], [1.934, 4.495, 17.06], [4.958, 3.017, 18.891], [10.189, 4.768, 22.112], [6.191, 4.766, 20.511], [6.233, -0.485, 22.478], [1.522, -0.345, 16.486], [7.902, 3.034, 18.877], [9.041, 6.519, 22.539], [2.47, 2.842, 18.82], [9.044, -0.476, 22.538], [2.526, -0.311, 18.954], [9.042, 3.016, 22.534], [4.94, 8.263, 22.102], [0.842, 7.788, 13.443], [0.94, 8.261, 20.527], [1.223, 9.276, 14.781], [9.173, 1.319, 18.397], [10.392, 6.256, 17.988], [0.984, 3.019, 22.476], [7.927, 6.404, 18.942], [6.148, 6.92, 15.235], [9.723, 3.657, 12.979], [3.468, 8.264, 20.714], [8.099, 8.284, 17.135], [1.735, 1.72, 16.574], [3.805, 4.573, 18.284], [8.72, 1.269, 20.714], [0.984, -0.482, 22.476], [7.606, 6.518, 21.005], [5.465, 8.081, 17.455], [3.792, 6.516, 22.529], [10.191, 8.267, 22.114], [4.517, 3.332, 14.558], [8.719, 8.27, 20.727], [3.465, 4.766, 20.713], [1.522, 6.522, 16.708], [0.947, 1.267, 20.521], [4.392, 5.213, 14.186], [8.101, -0.355, 18.968], [0.939, 4.771, 20.525], [3.471, 1.265, 20.72], [6.234, 3.023, 22.477], [4.096, 1.116, 18.586], [3.793, -0.486, 22.533], [3.551, 8.446, 18.34], [5.634, 1.212, 17.305], [3.542, -0.622, 16.798], [4.176, 3.392, 16.495], [7.607, -0.481, 21.01], [10.393, 3.061, 18.022], [8.718, 4.769, 20.724], [6.232, 6.512, 22.472], [4.658, 8.714, 15.415], [7.604, 3.019, 21.005], [3.911, 9.822, 12.5], [4.939, 1.266, 22.109], [1.353, 8.371, 17.566], [6.193, 1.272, 20.526], [5.024, -0.58, 18.977], [0.983, 6.518, 22.486], [6.194, 8.262, 20.52], [2.355, 3.016, 21.004], [2.356, -0.485, 21.006], [10.35, -0.079, 17.657], [6.483, 5.879, 12.859], [5.543, 5.215, 17.623], [9.768, 8.364, 18.5], [1.656, 3.352, 12.036], [7.444, 1.029, 14.765], [6.623, -0.654, 17.582], [8.043, 9.95, 11.084], [6.34, 2.854, 15.066], [6.394, 9.81, 15.527], [6.364, 3.161, 17.284]]}, "run_times": ["melt and quench of 2 cells with the learned potential PET-MAD, 64 runs (155 atoms): 2,494 to 3,785 s each on 4 vCPUs (AMD EPYC, Intel Xeon).", "r²SCAN relaxation in VASP, 128 runs (155 atoms): 905 to 5,719 s each on 16 vCPUs (AMD EPYC, Intel Xeon).", "HSE06 single point in VASP, 4 runs (155 atoms): 1,157 to 1,692 s each on 16 vCPUs (AMD EPYC, Intel Xeon)."]}